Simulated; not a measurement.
{"formula": "AuSnF", "space_group": "C2", "property": "Bader charges", "method": {"name": "r²SCAN, with Bader's analysis of the density", "program": "our DFT code", "known_error": "In our tests on over 100 crystals, our DFT code's and VASP's mean charges of an element differed by 0.01 e in the median, and by about 0.3 e at most, in perchlorates, where our DFT code's match a calculation with all the electrons."}, "notes": ["Sites are numbered by element in the order of the structure's list, and are given only where an element's atoms differ by 0.05 e or more.", "A Bader charge is not an oxidation state: in a salt it's usually smaller, and in an alloy it also counts how the atoms share the space.", "Our own script averages the atoms' charges, and gives any maximum of the density on a bond between two like atoms of a non-metal or metalloid to those atoms.", "Electrons between the atoms, as in an electride, count as an atom's unless the density has a maximum there.", "The values leave out spin–orbit coupling."], "values": {"mean_charges_e": {"Au": -0.49, "Sn": 1.3, "F": -0.8}, "charges_of_unlike_sites_e": {"Sn1": 1.45, "Sn2": 1.14}, "mean_basin_volumes_Å3": {"Au": 24.8, "Sn": 19.1, "F": 15.0}}, "structure": {"cell": {"a": 8.464, "b": 4.884, "c": 6.289, "beta": 114.94}, "sites": [["Au", "4c", 0.157, 0, 0.4668], ["Sn", "2a", 0, 0.1296, 0], ["Sn", "2b", 0, 0.501, 0.5], ["F", "4c", 0.1286, 0.4532, 0.9171]], "relaxed_in": "r²SCAN", "starting_structure": "a calculated one from the Alexandria database"}, "ground_state": {"method": "r²SCAN", "program": "our DFT code", "energy_above_hull_meV_per_atom": 70, "magnetic_order": "none"}, "run_times": {"this_property": ["Our DFT code, r²SCAN single point with Bader charges (6 atoms, 800 k-points): 51 s on 4 vCPUs (AMD EPYC)."]}}